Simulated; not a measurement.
{"material": "amorphous Ge₀.₇Al₀.₃O₁.₈₅ on 4H-SiC", "family": "amorphous insulators on GaN and silicon carbide", "design": {"channel": "4H-SiC", "host": "Ge", "guest": "Al", "share": 0.3, "nitrogen": 0}, "what": "one periodic stack of amorphous Ge₀.₇Al₀.₃O₁.₈₅ and 4H-SiC(0001), with two interfaces", "formula": "Al12C120Ge28H24O86Si120", "method": "Quenched from the melt with the learned potential PET-MAD, and partly relaxed in r²SCAN with the channel's inner planes held. The barriers use this stack's line-up, HSE06 edges for the channel, and dielectric-dependent PBE0 edges for the vibrating glass. The channel is two mirrored halves, whose backs are capped with hydrogen and face each other across a gap.", "check_against_measurements": {"summary": "Barriers for holes were compared with 18 photoemission values from three groups, mostly of simple oxides on GaN. A change of insulator within one group's values was 0.63 eV off, against 1.03 eV for predicting no change, but among the metal oxides alone it was hardly better than predicting no change. Barriers for electrons failed the same check (1.6 eV off, no better than no change), and oxynitrides, the interface's own dipole and the other properties are unchecked.", "properties": {"barrier for holes": {"bar": "missed, with an error in a change of 0.63 eV, where 0.5 was allowed and predicting no change gives 1.03", "least_change_taken_as_resolved": "0.65 eV"}}, "failed": {"barrier for electrons": "an error in a change of 1.63 eV, against a bar of 0.50 and 1.60 for predicting no change"}}, "known_limit": "Against 12 measured cases on GaN and SiC, ten of this method's conduction edges were within about 0.8 eV, as often high as low. MgO's was about 3 eV too low, and that of an oxide of Al and Ti 1.5 eV too high. So a change in the barrier for electrons between insulators was no better than predicting none.", "caveats": ["By our own rule, a cell is partly crystallised if its cations' strongest Bragg peak is over half a perfect crystal's. Glassy ones have 0.15 to 0.4 of it, and some lie between.", "The hybrid's gaps of these glasses can miss those of real films by about 2 eV either way. Silica's is 9.9 eV against a measured 8.9 (Afanas'ev and Stesmans, 2000), and MgO's barriers on GaN are 2.3 eV for holes and 0.1 for electrons, against a measured 1.2 and 2.8 (Supardan and colleagues, 2019)."], "quench_ps": 13.8, "partly_crystallised": false, "strongest_bragg_peak_of_the_cations": 0.16, "barriers_ev": {"electrons": -1.8, "holes": 5.422}, "r2scan_gap_at_one_k_point_ev": 0.141, "largest_force_left_ev_angstrom": 0.377, "structure_from_learned_potential": {"lattice_angstrom": [[9.228, 5.328, 0.0], [-9.228, 5.328, 0.0], [0.0, 0.0, 47.006]], "sites_fractional": [["Si", 0.9992, 0.4984, 0.5842], ["Si", 0.1683, 0.8342, 0.5826], ["Si", 0.9976, 0.0031, 0.584], ["Si", 0.168, 0.3344, 0.5826], ["Si", 0.3338, 0.6675, 0.5829], ["Si", 0.3318, 0.1684, 0.5828], ["Si", 0.5003, 0.5017, 0.5834], ["Si", 0.6674, 0.8366, 0.5834], ["Si", 0.4996, 0.0038, 0.5822], ["Si", 0.6704, 0.333, 0.5847], ["Si", 0.8341, 0.6638, 0.5847], ["Si", 0.8345, 0.1676, 0.5817], ["C", 0.1657, 0.666, 0.57], ["C", 0.3325, 0.0018, 0.5692], ["C", 0.1655, 0.1661, 0.5691], ["C", 0.334, 0.5013, 0.5694], ["C", 0.5011, 0.8352, 0.5692], ["C", 0.5022, 0.3341, 0.5706], ["C", 0.6692, 0.6697, 0.5707], ["C", 0.8319, 0.9997, 0.5692], ["C", 0.6674, 0.1675, 0.5691], ["C", 0.8338, 0.5002, 0.5698], ["C", 0.9995, 0.8346, 0.571], ["C", 0.0011, 0.3344, 0.5688], ["Si", 0.166, 0.666, 0.5299], ["Si", 0.333, 0.0003, 0.5294], ["Si", 0.1662, 0.1663, 0.5296], ["Si", 0.3333, 0.5002, 0.5297], ["Si", 0.5005, 0.8336, 0.5295], ["Si", 0.5007, 0.3335, 0.5302], ["Si", 0.6673, 0.6673, 0.5302], ["Si", 0.8329, 0.9997, 0.5294], ["Si", 0.6669, 0.1671, 0.5295], ["Si", 0.8332, 0.4999, 0.5301], ["Si", 0.9996, 0.8335, 0.5303], ["Si", 0.0002, 0.3339, 0.5295], ["C", 0.1667, 0.5, 0.5161], ["C", 0.3333, 0.8333, 0.5161], ["C", 0.1667, 1.0, 0.5161], ["C", 0.3333, 0.3333, 0.5161], ["C", 0.5, 0.6667, 0.5161], ["C", 0.5, 0.1667, 0.5161], ["C", 0.6667, 0.5, 0.5161], ["C", 0.8333, 0.8333, 0.5161], ["C", 0.6667, 1.0, 0.5161], ["C", 0.8333, 0.3333, 0.5161], ["C", 0.0, 0.6667, 0.5161], ["C", 0.0, 0.1667, 0.5161], ["Si", 0.1667, 0.5, 0.4759], ["Si", 0.3333, 0.8333, 0.4759], ["Si", 0.1667, 1.0, 0.4759], ["Si", 0.3333, 0.3333, 0.4759], ["Si", 0.5, 0.6667, 0.4759], ["Si", 0.5, 0.1667, 0.4759], ["Si", 0.6667, 0.5, 0.4759], ["Si", 0.8333, 0.8333, 0.4759], ["Si", 0.6667, 1.0, 0.4759], ["Si", 0.8333, 0.3333, 0.4759], ["Si", 0.0, 0.6667, 0.4759], ["Si", 0.0, 0.1667, 0.4759], ["C", 0.1667, 0.6667, 0.4624], ["C", 0.3333, 0.0, 0.4624], ["C", 0.1667, 0.1667, 0.4624], ["C", 0.3333, 0.5, 0.4624], ["C", 0.5, 0.8333, 0.4624], ["C", 0.5, 0.3333, 0.4624], ["C", 0.6667, 0.6667, 0.4624], ["C", 0.8333, 0.0, 0.4624], ["C", 0.6667, 0.1667, 0.4624], ["C", 0.8333, 0.5, 0.4624], ["C", 0.0, 0.8333, 0.4624], ["C", 0.0, 0.3333, 0.4624], ["Si", 0.1667, 0.6667, 0.4223], ["Si", 0.3333, 0.0, 0.4223], ["Si", 0.1667, 0.1667, 0.4223], ["Si", 0.3333, 0.5, 0.4223], ["Si", 0.5, 0.8333, 0.4223], ["Si", 0.5, 0.3333, 0.4223], ["Si", 0.6667, 0.6667, 0.4223], ["Si", 0.8333, 0.0, 0.4223], ["Si", 0.6667, 0.1667, 0.4223], ["Si", 0.8333, 0.5, 0.4223], ["Si", 0.0, 0.8333, 0.4223], ["Si", 0.0, 0.3333, 0.4223], ["C", 1.0, 0.5, 0.409], ["C", 0.1667, 0.8333, 0.409], ["C", 0.0, 0.0, 0.409], ["C", 0.1667, 0.3333, 0.409], ["C", 0.3333, 0.6667, 0.409], ["C", 0.3333, 0.1667, 0.409], ["C", 0.5, 0.5, 0.409], ["C", 0.6667, 0.8333, 0.409], ["C", 0.5, 1.0, 0.409], ["C", 0.6667, 0.3333, 0.409], ["C", 0.8333, 0.6667, 0.409], ["C", 0.8333, 0.1667, 0.409], ["Si", 1.0, 0.5, 0.3687], ["Si", 0.1667, 0.8333, 0.3687], ["Si", 0.0, 0.0, 0.3687], ["Si", 0.1667, 0.3333, 0.3687], ["Si", 0.3333, 0.6667, 0.3687], ["Si", 0.3333, 0.1667, 0.3687], ["Si", 0.5, 0.5, 0.3687], ["Si", 0.6667, 0.8333, 0.3687], ["Si", 0.5, 1.0, 0.3687], ["Si", 0.6667, 0.3333, 0.3687], ["Si", 0.8333, 0.6667, 0.3687], ["Si", 0.8333, 0.1667, 0.3687], ["C", 0.1667, 0.6667, 0.3553], ["C", 0.3333, 0.0, 0.3553], ["C", 0.1667, 0.1667, 0.3553], ["C", 0.3333, 0.5, 0.3553], ["C", 0.5, 0.8333, 0.3553], ["C", 0.5, 0.3333, 0.3553], ["C", 0.6667, 0.6667, 0.3553], ["C", 0.8333, 0.0, 0.3553], ["C", 0.6667, 0.1667, 0.3553], ["C", 0.8333, 0.5, 0.3553], ["C", 0.0, 0.8333, 0.3553], ["C", 0.0, 0.3333, 0.3553], ["H", 0.1667, 0.6667, 0.3326], ["H", 0.3333, 0.0, 0.3326], ["H", 0.1667, 0.1667, 0.3326], ["H", 0.3333, 0.5, 0.3326], ["H", 0.5, 0.8333, 0.3326], ["H", 0.5, 0.3333, 0.3326], ["H", 0.6667, 0.6667, 0.3326], ["H", 0.8333, 0.0, 0.3326], ["H", 0.6667, 0.1667, 0.3326], ["H", 0.8333, 0.5, 0.3326], ["H", 0.0, 0.8333, 0.3326], ["H", 0.0, 0.3333, 0.3326], ["Si", 0.0007, 0.504, 0.0001], ["Si", 0.1685, 0.8398, 0.9989], ["Si", 0.9991, 0.0018, 0.9997], ["Si", 0.1664, 0.3362, 0.0003], ["Si", 0.3329, 0.6692, 0.0001], ["Si", 0.3325, 0.1678, 0.9994], ["Si", 0.4988, 0.5026, 0.0002], ["Si", 0.6654, 0.8357, 0.0], ["Si", 0.4962, 0.0037, 0.9985], ["Si", 0.6654, 0.3355, 0.0], ["Si", 0.8333, 0.67, 0.0001], ["Si", 0.832, 0.1709, 0.9994], ["C", 0.1663, 0.67, 0.0127], ["C", 0.3328, 0.0029, 0.0144], ["C", 0.1651, 0.1686, 0.0128], ["C", 0.3327, 0.5023, 0.0142], ["C", 0.4994, 0.8367, 0.0126], ["C", 0.4999, 0.3363, 0.0129], ["C", 0.6658, 0.6686, 0.0136], ["C", 0.8325, 0.004, 0.013], ["C", 0.6655, 0.1687, 0.0131], ["C", 0.833, 0.5029, 0.0133], ["C", 0.9998, 0.8357, 0.0135], ["C", 0.9995, 0.3359, 0.0134], ["Si", 0.1666, 0.6674, 0.0531], ["Si", 0.3333, 0.0004, 0.0534], ["Si", 0.1663, 0.1666, 0.0531], ["Si", 0.3332, 0.5004, 0.0537], ["Si", 0.4998, 0.8341, 0.053], ["Si", 0.5, 0.3335, 0.0532], ["Si", 0.6664, 0.6669, 0.0535], ["Si", 0.8332, 0.001, 0.0532], ["Si", 0.6661, 0.1666, 0.0531], ["Si", 0.8333, 0.5006, 0.0534], ["Si", 0.0004, 0.8339, 0.0533], ["Si", 0.9998, 0.3336, 0.0534], ["C", 0.1667, 0.5, 0.0668], ["C", 0.3333, 0.8333, 0.0668], ["C", 0.1667, 1.0, 0.0668], ["C", 0.3333, 0.3333, 0.0668], ["C", 0.5, 0.6667, 0.0668], ["C", 0.5, 0.1667, 0.0668], ["C", 0.6667, 0.5, 0.0668], ["C", 0.8333, 0.8333, 0.0668], ["C", 0.6667, 1.0, 0.0668], ["C", 0.8333, 0.3333, 0.0668], ["C", 0.0, 0.6667, 0.0668], ["C", 0.0, 0.1667, 0.0668], ["Si", 0.1667, 0.5, 0.1071], ["Si", 0.3333, 0.8333, 0.1071], ["Si", 0.1667, 1.0, 0.1071], ["Si", 0.3333, 0.3333, 0.1071], ["Si", 0.5, 0.6667, 0.1071], ["Si", 0.5, 0.1667, 0.1071], ["Si", 0.6667, 0.5, 0.1071], ["Si", 0.8333, 0.8333, 0.1071], ["Si", 0.6667, 1.0, 0.1071], ["Si", 0.8333, 0.3333, 0.1071], ["Si", 0.0, 0.6667, 0.1071], ["Si", 0.0, 0.1667, 0.1071], ["C", 0.1667, 0.6667, 0.1205], ["C", 0.3333, 0.0, 0.1205], ["C", 0.1667, 0.1667, 0.1205], ["C", 0.3333, 0.5, 0.1205], ["C", 0.5, 0.8333, 0.1205], ["C", 0.5, 0.3333, 0.1205], ["C", 0.6667, 0.6667, 0.1205], ["C", 0.8333, 0.0, 0.1205], ["C", 0.6667, 0.1667, 0.1205], ["C", 0.8333, 0.5, 0.1205], ["C", 0.0, 0.8333, 0.1205], ["C", 0.0, 0.3333, 0.1205], ["Si", 0.1667, 0.6667, 0.1607], ["Si", 0.3333, 0.0, 0.1607], ["Si", 0.1667, 0.1667, 0.1607], ["Si", 0.3333, 0.5, 0.1607], ["Si", 0.5, 0.8333, 0.1607], ["Si", 0.5, 0.3333, 0.1607], ["Si", 0.6667, 0.6667, 0.1607], ["Si", 0.8333, 0.0, 0.1607], ["Si", 0.6667, 0.1667, 0.1607], ["Si", 0.8333, 0.5, 0.1607], ["Si", 0.0, 0.8333, 0.1607], ["Si", 0.0, 0.3333, 0.1607], ["C", 1.0, 0.5, 0.174], ["C", 0.1667, 0.8333, 0.174], ["C", 0.0, 0.0, 0.174], ["C", 0.1667, 0.3333, 0.174], ["C", 0.3333, 0.6667, 0.174], ["C", 0.3333, 0.1667, 0.174], ["C", 0.5, 0.5, 0.174], ["C", 0.6667, 0.8333, 0.174], ["C", 0.5, 1.0, 0.174], ["C", 0.6667, 0.3333, 0.174], ["C", 0.8333, 0.6667, 0.174], ["C", 0.8333, 0.1667, 0.174], ["Si", 1.0, 0.5, 0.2143], ["Si", 0.1667, 0.8333, 0.2143], ["Si", 0.0, 0.0, 0.2143], ["Si", 0.1667, 0.3333, 0.2143], ["Si", 0.3333, 0.6667, 0.2143], ["Si", 0.3333, 0.1667, 0.2143], ["Si", 0.5, 0.5, 0.2143], ["Si", 0.6667, 0.8333, 0.2143], ["Si", 0.5, 1.0, 0.2143], ["Si", 0.6667, 0.3333, 0.2143], ["Si", 0.8333, 0.6667, 0.2143], ["Si", 0.8333, 0.1667, 0.2143], ["C", 0.1667, 0.6667, 0.2277], ["C", 0.3333, 0.0, 0.2277], ["C", 0.1667, 0.1667, 0.2277], ["C", 0.3333, 0.5, 0.2277], ["C", 0.5, 0.8333, 0.2277], ["C", 0.5, 0.3333, 0.2277], ["C", 0.6667, 0.6667, 0.2277], ["C", 0.8333, 0.0, 0.2277], ["C", 0.6667, 0.1667, 0.2277], ["C", 0.8333, 0.5, 0.2277], ["C", 0.0, 0.8333, 0.2277], ["C", 0.0, 0.3333, 0.2277], ["H", 0.1667, 0.6667, 0.2504], ["H", 0.3333, 0.0, 0.2504], ["H", 0.1667, 0.1667, 0.2504], ["H", 0.3333, 0.5, 0.2504], ["H", 0.5, 0.8333, 0.2504], ["H", 0.5, 0.3333, 0.2504], ["H", 0.6667, 0.6667, 0.2504], ["H", 0.8333, 0.0, 0.2504], ["H", 0.6667, 0.1667, 0.2504], ["H", 0.8333, 0.5, 0.2504], ["H", 0.0, 0.8333, 0.2504], ["H", 0.0, 0.3333, 0.2504], ["O", 0.372, 0.0798, 0.8058], ["O", 0.8123, 0.3736, 0.673], ["Ge", 0.3011, 0.6463, 0.8285], ["O", 0.392, 0.7052, 0.7115], ["Ge", 0.2571, 0.9092, 0.8219], ["O", 0.8313, 0.6819, 0.9652], ["O", 0.1013, 0.5177, 0.6974], ["Al", 0.844, 0.6826, 0.6549], ["O", 0.099, 0.0553, 0.8784], ["O", 0.6009, 0.0614, 0.7692], ["O", 0.6466, 0.0109, 0.7159], ["O", 0.461, 0.3507, 0.6664], ["O", 0.3245, 0.0274, 0.9129], ["Ge", 0.1009, 0.1941, 0.8581], ["O", 0.5266, 0.766, 0.7623], ["Al", 0.4928, 0.518, 0.653], ["O", 0.0861, 0.866, 0.7084], ["O", 0.8324, 0.3678, 0.9137], ["O", 0.7745, 0.7294, 0.8021], ["Al", 0.0372, 0.9848, 0.6856], ["O", 0.9821, 0.0182, 0.6182], ["Al", 0.3301, 0.0103, 0.9495], ["O", 0.8708, 0.5333, 0.7998], ["O", 0.0337, 0.078, 0.7185], ["O", 0.3443, 0.6031, 0.8614], ["O", 0.1164, 0.2377, 0.769], ["O", 0.6029, 0.5369, 0.8951], ["Ge", 0.2241, 0.9038, 0.7337], ["O", 0.8708, 0.4708, 0.7282], ["O", 0.8365, 0.6557, 0.6191], ["O", 0.6769, 0.8351, 0.9653], ["O", 0.3318, 0.1608, 0.9654], ["O", 0.3319, 0.6561, 0.9652], ["O", 0.1663, 0.3248, 0.6168], ["Ge", 0.1326, 0.3287, 0.8], ["O", 0.9707, 0.3311, 0.8033], ["O", 0.2148, 0.0263, 0.7572], ["O", 0.0858, 0.8384, 0.8059], ["O", 0.2597, 0.5302, 0.7935], ["O", 0.8163, 0.9817, 0.7538], ["Ge", 0.7284, 0.4293, 0.7024], ["O", 0.9027, 0.2357, 0.7199], ["Al", 0.7052, 0.8539, 0.6572], ["Ge", 0.3322, 0.503, 0.9515], ["O", 0.8912, 0.6416, 0.8815], ["O", 0.1773, 0.3506, 0.9653], ["O", 0.486, 0.504, 0.9652], ["Al", 0.4787, 0.8812, 0.6993], ["O", 0.8571, 0.6212, 0.6902], ["Ge", 0.6542, 0.6565, 0.8305], ["O", 0.6021, 0.4777, 0.8385], ["Ge", 0.5455, 0.1601, 0.793], ["O", 0.872, 0.3932, 0.8562], ["Ge", 0.9216, 0.7124, 0.7898], ["Ge", 0.1926, 0.8665, 0.6526], ["O", 0.0898, 0.3264, 0.8785], ["Al", 0.7681, 0.9747, 0.8445], ["Ge", 0.5364, 0.3924, 0.8725], ["Ge", 0.1699, 0.1539, 0.7444], ["O", 0.9876, 0.4824, 0.6186], ["O", 0.1411, 0.7202, 0.7427], ["Al", 0.5784, 0.123, 0.7332], ["O", 0.9465, 0.0958, 0.8381], ["Al", 0.8429, 0.3275, 0.6349], ["O", 0.2778, 0.7784, 0.6697], ["Ge", 0.8332, 0.3453, 0.9507], ["O", 0.5579, 0.8782, 0.6659], ["Ge", 0.4476, 0.6041, 0.7803], ["Ge", 0.8366, 0.0478, 0.7182], ["Ge", 0.9666, 0.665, 0.7254], ["Ge", 0.9504, 0.3518, 0.691], ["Ge", 0.6675, 0.9341, 0.7757], ["O", 0.1808, 0.8555, 0.9649], ["O", 0.6568, 0.8501, 0.6196], ["O", 0.1373, 0.1482, 0.6638], ["O", 0.8971, 0.7274, 0.7534], ["O", 0.3514, 0.2643, 0.8738], ["O", 0.7297, 0.7887, 0.858], ["O", 0.4025, 0.9723, 0.7219], ["O", 0.8342, 0.1908, 0.9641], ["O", 0.0154, 0.8477, 0.6591], ["O", 0.3259, 0.2789, 0.7263], ["Al", 0.4845, 0.8464, 0.6308], ["O", 0.6244, 0.5007, 0.7203], ["O", 0.8232, 0.8328, 0.9146], ["O", 0.8453, 0.9567, 0.6838], ["O", 0.3594, 0.8207, 0.8152], ["O", 0.8476, 0.1762, 0.6166], ["O", 0.9833, 0.99, 0.9649], ["O", 0.2708, 0.9487, 0.8576], ["O", 0.6948, 0.0634, 0.8644], ["O", 0.6794, 0.3417, 0.965], ["O", 0.9891, 0.495, 0.965], ["O", 0.1174, 0.5996, 0.8343], ["Ge", 0.2752, 0.6124, 0.6838], ["O", 0.4933, 0.9982, 0.6167], ["Ge", 0.4964, 0.3723, 0.7423], ["O", 0.6839, 0.9389, 0.8115], ["Ge", 0.9325, 0.5113, 0.8904], ["O", 0.3322, 0.5053, 0.9148], ["O", 0.1762, 0.8301, 0.6172], ["O", 0.6735, 0.6765, 0.6617], ["O", 0.3226, 0.1598, 0.6173], ["O", 0.1162, 0.5851, 0.8968], ["Ge", 0.9532, 0.4647, 0.8212], ["Al", 0.0276, 0.1856, 0.6358], ["Al", 0.7662, 0.6991, 0.89], ["O", 0.349, 0.6861, 0.6172], ["O", 0.3073, 0.0354, 0.6684], ["O", 0.6784, 0.2441, 0.8185], ["O", 0.6902, 0.3239, 0.6186], ["O", 0.5456, 0.2512, 0.7609], ["O", 0.4822, 0.0079, 0.9645], ["O", 0.9614, 0.2683, 0.6603], ["Ge", 0.3196, 0.1941, 0.6531], ["O", 0.3439, 0.5298, 0.6639], ["O", 0.4956, 0.6518, 0.8166], ["Ge", 0.8305, 0.836, 0.9507], ["O", 0.5917, 0.2617, 0.8764], ["Ge", 0.2184, 0.5026, 0.8886], ["Ge", 0.6972, 0.219, 0.8557], ["Ge", 0.2709, 0.0723, 0.883], ["O", 0.5964, 0.2489, 0.7084], ["O", 0.4674, 0.4582, 0.7721], ["O", 0.2174, 0.3005, 0.8286], ["O", 0.5017, 0.5068, 0.6171]]}, "structure_after_r2scan": {"lattice_angstrom": [[9.228, 5.328, 0.0], [-9.228, 5.328, 0.0], [0.0, 0.0, 47.006]], "sites_fractional": [["Si", 0.998, 0.4989, 0.5842], ["Si", 0.1671, 0.834, 0.5825], ["Si", 0.9978, 0.0027, 0.5841], ["Si", 0.169, 0.3355, 0.5817], ["Si", 0.3333, 0.6663, 0.5826], ["Si", 0.3321, 0.1675, 0.5826], ["Si", 0.4995, 0.5007, 0.5831], ["Si", 0.6667, 0.8356, 0.582], ["Si", 0.4996, 0.004, 0.5822], ["Si", 0.6703, 0.3337, 0.5846], ["Si", 0.8331, 0.6652, 0.5834], ["Si", 0.8343, 0.1674, 0.5815], ["C", 0.1654, 0.6661, 0.5704], ["C", 0.3323, 0.0013, 0.5695], ["C", 0.166, 0.1659, 0.5694], ["C", 0.3345, 0.5017, 0.5692], ["C", 0.5003, 0.8353, 0.5692], ["C", 0.5016, 0.3335, 0.5709], ["C", 0.6673, 0.6685, 0.5703], ["C", 0.8326, 0.0, 0.5693], ["C", 0.6673, 0.1676, 0.5695], ["C", 0.8333, 0.5006, 0.5698], ["C", 0.9998, 0.8353, 0.5709], ["C", 0.0007, 0.3348, 0.569], ["Si", 0.1658, 0.6658, 0.5298], ["Si", 0.333, 0.0002, 0.5293], ["Si", 0.1663, 0.1659, 0.5294], ["Si", 0.3335, 0.5003, 0.5293], ["Si", 0.5001, 0.8336, 0.5293], ["Si", 0.5006, 0.3333, 0.53], ["Si", 0.6667, 0.6669, 0.5297], ["Si", 0.8333, 0.9999, 0.5292], ["Si", 0.6668, 0.167, 0.5294], ["Si", 0.8332, 0.4998, 0.5298], ["Si", 1.0, 0.834, 0.5299], ["Si", 0.0, 0.334, 0.5293], ["C", 0.1667, 0.5, 0.5161], ["C", 0.3333, 0.8333, 0.5161], ["C", 0.1667, 1.0, 0.5161], ["C", 0.3333, 0.3333, 0.5161], ["C", 0.5, 0.6667, 0.5161], ["C", 0.5, 0.1667, 0.5161], ["C", 0.6667, 0.5, 0.5161], ["C", 0.8333, 0.8333, 0.5161], ["C", 0.6667, 1.0, 0.5161], ["C", 0.8333, 0.3333, 0.5161], ["C", 0.0, 0.6667, 0.5161], ["C", 0.0, 0.1667, 0.5161], ["Si", 0.1667, 0.5, 0.4759], ["Si", 0.3333, 0.8333, 0.4759], ["Si", 0.1667, 1.0, 0.4759], ["Si", 0.3333, 0.3333, 0.4759], ["Si", 0.5, 0.6667, 0.4759], ["Si", 0.5, 0.1667, 0.4759], ["Si", 0.6667, 0.5, 0.4759], ["Si", 0.8333, 0.8333, 0.4759], ["Si", 0.6667, 1.0, 0.4759], ["Si", 0.8333, 0.3333, 0.4759], ["Si", 0.0, 0.6667, 0.4759], ["Si", 0.0, 0.1667, 0.4759], ["C", 0.1667, 0.6667, 0.4624], ["C", 0.3333, 0.0, 0.4624], ["C", 0.1667, 0.1667, 0.4624], ["C", 0.3333, 0.5, 0.4624], ["C", 0.5, 0.8333, 0.4624], ["C", 0.5, 0.3333, 0.4624], ["C", 0.6667, 0.6667, 0.4624], ["C", 0.8333, 0.0, 0.4624], ["C", 0.6667, 0.1667, 0.4624], ["C", 0.8333, 0.5, 0.4624], ["C", 0.0, 0.8333, 0.4624], ["C", 0.0, 0.3333, 0.4624], ["Si", 0.1667, 0.6667, 0.4223], ["Si", 0.3333, 0.0, 0.4223], ["Si", 0.1667, 0.1667, 0.4223], ["Si", 0.3333, 0.5, 0.4223], ["Si", 0.5, 0.8333, 0.4223], ["Si", 0.5, 0.3333, 0.4223], ["Si", 0.6667, 0.6667, 0.4223], ["Si", 0.8333, 0.0, 0.4223], ["Si", 0.6667, 0.1667, 0.4223], ["Si", 0.8333, 0.5, 0.4223], ["Si", 0.0, 0.8333, 0.4223], ["Si", 0.0, 0.3333, 0.4223], ["C", 1.0, 0.5, 0.409], ["C", 0.1667, 0.8333, 0.409], ["C", 0.0, 0.0, 0.409], ["C", 0.1667, 0.3333, 0.409], ["C", 0.3333, 0.6667, 0.409], ["C", 0.3333, 0.1667, 0.409], ["C", 0.5, 0.5, 0.409], ["C", 0.6667, 0.8333, 0.409], ["C", 0.5, 1.0, 0.409], ["C", 0.6667, 0.3333, 0.409], ["C", 0.8333, 0.6667, 0.409], ["C", 0.8333, 0.1667, 0.409], ["Si", 1.0, 0.5, 0.3687], ["Si", 0.1667, 0.8333, 0.3687], ["Si", 0.0, 0.0, 0.3687], ["Si", 0.1667, 0.3333, 0.3687], ["Si", 0.3333, 0.6667, 0.3687], ["Si", 0.3333, 0.1667, 0.3687], ["Si", 0.5, 0.5, 0.3687], ["Si", 0.6667, 0.8333, 0.3687], ["Si", 0.5, 1.0, 0.3687], ["Si", 0.6667, 0.3333, 0.3687], ["Si", 0.8333, 0.6667, 0.3687], ["Si", 0.8333, 0.1667, 0.3687], ["C", 0.1667, 0.6667, 0.3553], ["C", 0.3333, 0.0, 0.3553], ["C", 0.1667, 0.1667, 0.3553], ["C", 0.3333, 0.5, 0.3553], ["C", 0.5, 0.8333, 0.3553], ["C", 0.5, 0.3333, 0.3553], ["C", 0.6667, 0.6667, 0.3553], ["C", 0.8333, 0.0, 0.3553], ["C", 0.6667, 0.1667, 0.3553], ["C", 0.8333, 0.5, 0.3553], ["C", 0.0, 0.8333, 0.3553], ["C", 0.0, 0.3333, 0.3553], ["H", 0.1667, 0.6667, 0.3326], ["H", 0.3333, 0.0, 0.3326], ["H", 0.1667, 0.1667, 0.3326], ["H", 0.3333, 0.5, 0.3326], ["H", 0.5, 0.8333, 0.3326], ["H", 0.5, 0.3333, 0.3326], ["H", 0.6667, 0.6667, 0.3326], ["H", 0.8333, 0.0, 0.3326], ["H", 0.6667, 0.1667, 0.3326], ["H", 0.8333, 0.5, 0.3326], ["H", 0.0, 0.8333, 0.3326], ["H", 0.0, 0.3333, 0.3326], ["Si", 0.0004, 0.5003, 0.0003], ["Si", 0.1674, 0.8349, 0.9994], ["Si", 0.9986, 0.9975, 0.9995], ["Si", 0.1656, 0.3321, 0.0006], ["Si", 0.333, 0.6661, 0.0], ["Si", 0.3325, 0.1641, 0.9991], ["Si", 0.5002, 0.4995, 0.0008], ["Si", 0.6659, 0.832, 0.9999], ["Si", 0.4977, 0.9999, 0.9993], ["Si", 0.6655, 0.332, 0.0002], ["Si", 0.8333, 0.6656, 0.0007], ["Si", 0.832, 0.1657, 0.0003], ["C", 0.1664, 0.6665, 0.0126], ["C", 0.3328, 0.9997, 0.0142], ["C", 0.165, 0.1649, 0.0124], ["C", 0.3328, 0.4992, 0.014], ["C", 0.4999, 0.833, 0.0125], ["C", 0.4996, 0.3325, 0.0127], ["C", 0.6662, 0.6658, 0.0137], ["C", 0.8327, 0.9998, 0.0129], ["C", 0.6658, 0.1656, 0.0133], ["C", 0.833, 0.4993, 0.0133], ["C", 0.9998, 0.8325, 0.0134], ["C", 0.9995, 0.3327, 0.0134], ["Si", 0.1666, 0.6667, 0.0532], ["Si", 0.3332, 0.0, 0.0535], ["Si", 0.1661, 0.1657, 0.0531], ["Si", 0.3332, 0.5, 0.0538], ["Si", 0.5, 0.8334, 0.0531], ["Si", 0.5, 0.3328, 0.0533], ["Si", 0.6665, 0.6665, 0.0536], ["Si", 0.8332, 0.0002, 0.0533], ["Si", 0.6661, 0.1662, 0.0534], ["Si", 0.8333, 0.5001, 0.0535], ["Si", 0.0004, 0.8335, 0.0534], ["Si", 1.0, 0.3332, 0.0536], ["C", 0.1667, 0.5, 0.0668], ["C", 0.3333, 0.8333, 0.0668], ["C", 0.1667, 1.0, 0.0668], ["C", 0.3333, 0.3333, 0.0668], ["C", 0.5, 0.6667, 0.0668], ["C", 0.5, 0.1667, 0.0668], ["C", 0.6667, 0.5, 0.0668], ["C", 0.8333, 0.8333, 0.0668], ["C", 0.6667, 1.0, 0.0668], ["C", 0.8333, 0.3333, 0.0668], ["C", 0.0, 0.6667, 0.0668], ["C", 0.0, 0.1667, 0.0668], ["Si", 0.1667, 0.5, 0.1071], ["Si", 0.3333, 0.8333, 0.1071], ["Si", 0.1667, 1.0, 0.1071], ["Si", 0.3333, 0.3333, 0.1071], ["Si", 0.5, 0.6667, 0.1071], ["Si", 0.5, 0.1667, 0.1071], ["Si", 0.6667, 0.5, 0.1071], ["Si", 0.8333, 0.8333, 0.1071], ["Si", 0.6667, 1.0, 0.1071], ["Si", 0.8333, 0.3333, 0.1071], ["Si", 0.0, 0.6667, 0.1071], ["Si", 0.0, 0.1667, 0.1071], ["C", 0.1667, 0.6667, 0.1205], ["C", 0.3333, 0.0, 0.1205], ["C", 0.1667, 0.1667, 0.1205], ["C", 0.3333, 0.5, 0.1205], ["C", 0.5, 0.8333, 0.1205], ["C", 0.5, 0.3333, 0.1205], ["C", 0.6667, 0.6667, 0.1205], ["C", 0.8333, 0.0, 0.1205], ["C", 0.6667, 0.1667, 0.1205], ["C", 0.8333, 0.5, 0.1205], ["C", 0.0, 0.8333, 0.1205], ["C", 0.0, 0.3333, 0.1205], ["Si", 0.1667, 0.6667, 0.1607], ["Si", 0.3333, 0.0, 0.1607], ["Si", 0.1667, 0.1667, 0.1607], ["Si", 0.3333, 0.5, 0.1607], ["Si", 0.5, 0.8333, 0.1607], ["Si", 0.5, 0.3333, 0.1607], ["Si", 0.6667, 0.6667, 0.1607], ["Si", 0.8333, 0.0, 0.1607], ["Si", 0.6667, 0.1667, 0.1607], ["Si", 0.8333, 0.5, 0.1607], ["Si", 0.0, 0.8333, 0.1607], ["Si", 0.0, 0.3333, 0.1607], ["C", 1.0, 0.5, 0.174], ["C", 0.1667, 0.8333, 0.174], ["C", 0.0, 0.0, 0.174], ["C", 0.1667, 0.3333, 0.174], ["C", 0.3333, 0.6667, 0.174], ["C", 0.3333, 0.1667, 0.174], ["C", 0.5, 0.5, 0.174], ["C", 0.6667, 0.8333, 0.174], ["C", 0.5, 1.0, 0.174], ["C", 0.6667, 0.3333, 0.174], ["C", 0.8333, 0.6667, 0.174], ["C", 0.8333, 0.1667, 0.174], ["Si", 1.0, 0.5, 0.2143], ["Si", 0.1667, 0.8333, 0.2143], ["Si", 0.0, 0.0, 0.2143], ["Si", 0.1667, 0.3333, 0.2143], ["Si", 0.3333, 0.6667, 0.2143], ["Si", 0.3333, 0.1667, 0.2143], ["Si", 0.5, 0.5, 0.2143], ["Si", 0.6667, 0.8333, 0.2143], ["Si", 0.5, 1.0, 0.2143], ["Si", 0.6667, 0.3333, 0.2143], ["Si", 0.8333, 0.6667, 0.2143], ["Si", 0.8333, 0.1667, 0.2143], ["C", 0.1667, 0.6667, 0.2277], ["C", 0.3333, 0.0, 0.2277], ["C", 0.1667, 0.1667, 0.2277], ["C", 0.3333, 0.5, 0.2277], ["C", 0.5, 0.8333, 0.2277], ["C", 0.5, 0.3333, 0.2277], ["C", 0.6667, 0.6667, 0.2277], ["C", 0.8333, 0.0, 0.2277], ["C", 0.6667, 0.1667, 0.2277], ["C", 0.8333, 0.5, 0.2277], ["C", 0.0, 0.8333, 0.2277], ["C", 0.0, 0.3333, 0.2277], ["H", 0.1667, 0.6667, 0.2504], ["H", 0.3333, 0.0, 0.2504], ["H", 0.1667, 0.1667, 0.2504], ["H", 0.3333, 0.5, 0.2504], ["H", 0.5, 0.8333, 0.2504], ["H", 0.5, 0.3333, 0.2504], ["H", 0.6667, 0.6667, 0.2504], ["H", 0.8333, 0.0, 0.2504], ["H", 0.6667, 0.1667, 0.2504], ["H", 0.8333, 0.5, 0.2504], ["H", 0.0, 0.8333, 0.2504], ["H", 0.0, 0.3333, 0.2504], ["O", 0.3681, 0.0159, 0.8036], ["O", 0.7756, 0.3066, 0.6741], ["Ge", 0.309, 0.5891, 0.8274], ["O", 0.3841, 0.6932, 0.7101], ["Ge", 0.2631, 0.8546, 0.8233], ["O", 0.8308, 0.673, 0.9655], ["O", 0.0923, 0.5132, 0.698], ["Al", 0.8279, 0.6638, 0.6534], ["O", 0.1062, 0.0037, 0.8753], ["O", 0.6008, 0.0106, 0.7694], ["O", 0.6594, 0.0042, 0.7147], ["O", 0.4615, 0.3459, 0.6667], ["O", 0.3312, 0.9973, 0.9138], ["Ge", 0.1057, 0.1487, 0.8581], ["O", 0.5327, 0.714, 0.7613], ["Al", 0.488, 0.5144, 0.6526], ["O", 0.0943, 0.7765, 0.7095], ["O", 0.8362, 0.34, 0.9144], ["O", 0.7833, 0.6767, 0.8028], ["Al", 0.0471, 0.9949, 0.6787], ["O", 0.9837, 0.0195, 0.619], ["Al", 0.3318, 0.9989, 0.9511], ["O", 0.8744, 0.4765, 0.8013], ["O", 0.0349, 0.0249, 0.7163], ["O", 0.3503, 0.5458, 0.8603], ["O", 0.1106, 0.1757, 0.7684], ["O", 0.6084, 0.4962, 0.8956], ["Ge", 0.2311, 0.8473, 0.7361], ["O", 0.8644, 0.4236, 0.7235], ["O", 0.833, 0.6629, 0.6178], ["O", 0.6784, 0.8293, 0.9648], ["O", 0.3322, 0.1522, 0.9649], ["O", 0.3324, 0.6506, 0.9648], ["O", 0.1694, 0.3282, 0.6158], ["Ge", 0.1358, 0.2752, 0.7985], ["O", 0.9739, 0.2778, 0.802], ["O", 0.2022, 0.9676, 0.7568], ["O", 0.0858, 0.7814, 0.8104], ["O", 0.2684, 0.4756, 0.7923], ["O", 0.8132, 0.9403, 0.7501], ["Ge", 0.7149, 0.4046, 0.6983], ["O", 0.9344, 0.2148, 0.7183], ["Al", 0.7082, 0.8514, 0.6543], ["Ge", 0.3342, 0.4965, 0.9527], ["O", 0.8936, 0.6051, 0.881], ["O", 0.177, 0.3448, 0.9653], ["O", 0.4891, 0.4997, 0.9656], ["Al", 0.4909, 0.8683, 0.6991], ["O", 0.8366, 0.5677, 0.6819], ["Ge", 0.6613, 0.6084, 0.8309], ["O", 0.6063, 0.43, 0.8393], ["Ge", 0.5466, 0.1074, 0.7941], ["O", 0.874, 0.3434, 0.8569], ["Ge", 0.9298, 0.6565, 0.7917], ["Ge", 0.1767, 0.8497, 0.6532], ["O", 0.1018, 0.2805, 0.8797], ["Al", 0.7684, 0.9263, 0.8443], ["Ge", 0.5417, 0.3495, 0.8738], ["Ge", 0.17, 0.1004, 0.7427], ["O", 0.9842, 0.4838, 0.6189], ["O", 0.1612, 0.6735, 0.7516], ["Al", 0.5811, 0.0948, 0.7351], ["O", 0.9449, 0.0564, 0.8399], ["Al", 0.8412, 0.3255, 0.6348], ["O", 0.2761, 0.7716, 0.6674], ["Ge", 0.8328, 0.3332, 0.9521], ["O", 0.5586, 0.8695, 0.6651], ["Ge", 0.4572, 0.5503, 0.7791], ["Ge", 0.8449, 0.0256, 0.7162], ["Ge", 0.9968, 0.6087, 0.7288], ["Ge", 0.9406, 0.3354, 0.6921], ["Ge", 0.6704, 0.8852, 0.7742], ["O", 0.1792, 0.8467, 0.9652], ["O", 0.6555, 0.8483, 0.6183], ["O", 0.1383, 0.1678, 0.6624], ["O", 0.907, 0.6596, 0.7552], ["O", 0.3567, 0.2217, 0.8733], ["O", 0.7309, 0.7433, 0.8578], ["O", 0.4083, 0.9476, 0.7227], ["O", 0.8339, 0.1796, 0.9648], ["O", 0.0001, 0.8261, 0.6621], ["O", 0.3261, 0.2295, 0.7261], ["Al", 0.4842, 0.844, 0.6297], ["O", 0.6262, 0.4766, 0.7207], ["O", 0.8206, 0.8037, 0.9144], ["O", 0.8513, 0.9595, 0.68], ["O", 0.3652, 0.7668, 0.8164], ["O", 0.8486, 0.1759, 0.617], ["O", 0.9817, 0.9818, 0.9643], ["O", 0.2969, 0.913, 0.858], ["O", 0.6871, 0.0088, 0.8636], ["O", 0.6798, 0.3349, 0.9648], ["O", 0.9877, 0.4878, 0.9648], ["O", 0.1249, 0.5402, 0.8333], ["Ge", 0.2659, 0.605, 0.6821], ["O", 0.4939, 0.9977, 0.617], ["Ge", 0.5044, 0.3218, 0.7393], ["O", 0.6995, 0.8908, 0.8096], ["Ge", 0.937, 0.4769, 0.8906], ["O", 0.3414, 0.4894, 0.9157], ["O", 0.1717, 0.8338, 0.6177], ["O", 0.6663, 0.6726, 0.6617], ["O", 0.3249, 0.1525, 0.6178], ["O", 0.1213, 0.5457, 0.8934], ["Ge", 0.9569, 0.4061, 0.8221], ["Al", 0.0251, 0.194, 0.634], ["Al", 0.7695, 0.6629, 0.8918], ["O", 0.3489, 0.682, 0.6171], ["O", 0.2551, 0.0219, 0.6713], ["O", 0.6771, 0.1909, 0.8198], ["O", 0.6901, 0.3257, 0.6189], ["O", 0.555, 0.208, 0.7632], ["O", 0.4852, 0.0007, 0.9651], ["O", 0.9803, 0.2926, 0.6591], ["Ge", 0.3139, 0.1958, 0.6522], ["O", 0.3328, 0.5131, 0.6648], ["O", 0.5036, 0.6015, 0.8155], ["Ge", 0.8298, 0.8251, 0.9509], ["O", 0.5945, 0.2164, 0.8776], ["Ge", 0.2244, 0.4606, 0.8886], ["Ge", 0.6977, 0.17, 0.8572], ["Ge", 0.2796, 0.0305, 0.8828], ["O", 0.5782, 0.2285, 0.713], ["O", 0.4706, 0.4023, 0.7707], ["O", 0.2174, 0.2474, 0.8276], ["O", 0.4987, 0.5015, 0.6172]]}, "definitions": "The barrier for holes is the channel's valence edge less the insulator's, and that for electrons is the insulator's conduction edge less the channel's. By our own rule, the glass's valence edge passes over one filled level for every 20 anions, which in oxides usually puts it 0.2 to 0.7 eV under the highest, and with nitrogen can put it further. Its conduction edge passes over up to as many empty levels that are spread over fewer than ten atoms.", "run_times": ["r²SCAN and HSE06 on the channel's crystal (8 atoms): 8 s on 16 vCPUs (Intel Xeon).", "melt, quench and vibrations of the glass with PET-MAD, 6 runs (114 atoms): 1,152 to 2,386 s each on 4 vCPUs (AMD EPYC, Intel Xeon).", "r²SCAN relaxation of the glass in the DFT code, 6 runs (114 atoms): 178 to 1,010 s each on 16 vCPUs (Intel Xeon).", "levels of the glass in the DFT code, once with HSE06 and twice with dielectric-dependent PBE0, 6 runs (114 atoms): 486 to 1,150 s each on 16 vCPUs (AMD EPYC, Intel Xeon).", "melt and quench of the insulator on the channel with PET-MAD, 10 runs (294 atoms): 722 to 1,691 s each on 16 vCPUs (AMD EPYC, Intel Xeon).", "r²SCAN relaxation of the stack in the DFT code, 10 runs (390 atoms): 276 to 544 s each on 16 vCPUs (Intel Xeon)."]}